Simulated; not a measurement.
{"formula": "FeSi3", "space_group": "P2_1/m", "property": "magnetic ground state among collinear orders", "method": {"name": "r²SCAN", "program": "dft", "known_error": "On metals of V to Ni other than oxides and halides in our tests, it told rightly whether a magnet has a net moment or is an antiferromagnet in 82 of 96, made strong magnets' net moments 14% too large on average, and gave moments to 13 of 22 that have no magnetic order. Its competing phases and elements may have used any of our builds. Put on one zero, their energies agreed within 0.13 meV per atom in nine of ten, but about one magnetic run in fifty ended in another state."}, "notes": ["r²SCAN puts the magnetic metals Cr, Fe and Co too low in energy beside many of their compounds, so one that has been made can seem unstable, most of all where that element is among its competing phases."], "structure": {"cell": {"a": 4.457, "b": 3.864, "c": 6.332, "beta": 92.26}, "sites": [["Fe", "2e", 0.149, 0.25, 0.1064], ["Si", "2e", 0.0131, 0.25, 0.7363], ["Si", "2e", 0.3468, 0.25, 0.4491], ["Si", "2e", 0.6493, 0.25, 0.052]], "relaxed_in": "r²SCAN", "starting_structure": "a calculated one from the Alexandria database"}, "values": {"magnetic_order": "none", "kind_of_order_is_decided_in_this_method": true, "net_moment_μB_per_formula_unit": 0.0}, "ground_state": {"method": "r²SCAN", "program": "dft", "energy_above_hull_meV_per_atom": 127}, "notes_on_the_results": {"notes": ["No lower state came from starting with parallel or opposed spins."]}}